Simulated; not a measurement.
{"formula": "La4MgZn2Ga", "space_group": "R-3m", "property": "electric field gradients and quadrupole couplings", "method": {"name": "r²SCAN", "program": "dft", "known_error": "In our tests on 74 crystals, 83 quadrupole couplings of various elements lay typically 10% from the measured ones, and within 25% four times in five, though small ones can be far off."}, "notes": ["The gradients are for atoms at rest. Vzz is the tensor's principal value of largest size. A coupling is the size of eQVzz/h, for the isotope's tabulated quadrupole moment Q (Stone, IAEA, INDC(NDS)-0833, 2021). A site's number counts its element's sites in the structure's order."], "caution": "Some of these results are doubtful; see the notes after them.", "values": {"sites": {"La1": {"Vzz_1e21_V_per_m2": 0.9, "asymmetry": 0.0, "isotope": "139La", "quadrupole_coupling_size_MHz": 4.5, "highest_NQR_line_MHz": 0.965}, "La2": {"Vzz_1e21_V_per_m2": -2.96, "asymmetry": 0.0, "isotope": "139La", "quadrupole_coupling_size_MHz": 14.7, "highest_NQR_line_MHz": 3.16}, "Mg": {"Vzz_1e21_V_per_m2": -0.25, "asymmetry": 0.0, "isotope": "25Mg", "quadrupole_coupling_size_MHz": 1.19, "highest_NQR_line_MHz": 0.357}, "Zn": {"Vzz_1e21_V_per_m2": 0.38, "asymmetry": 0.0, "isotope": "67Zn", "quadrupole_coupling_size_MHz": 1.12, "highest_NQR_line_MHz": 0.336}, "Ga": {"Vzz_1e21_V_per_m2": 0.26, "asymmetry": 0.0, "Vzz_axis": "along c (towards a neighbouring La)", "isotope": "69Ga", "quadrupole_coupling_size_MHz": 1.07, "highest_NQR_line_MHz": 0.536}}}, "structure": {"cell": {"a": 5.384, "c": 26.538}, "sites": [["La", "6c", 0, 0, 0.1307], ["La", "6c", 0, 0, 0.3813], ["Mg", "3a", 0, 0, 0], ["Zn", "6c", 0, 0, 0.2602], ["Ga", "3b", 0, 0, 0.5]], "relaxed_in": "r²SCAN", "starting_structure": "a calculated one from the Alexandria database"}, "ground_state": {"method": "r²SCAN", "program": "dft", "energy_above_hull_meV_per_atom": 33, "magnetic_order": "none"}, "notes_on_the_results": {"notes": ["At Ga, a coarser mesh of k-points changes the gradient by 14%.", "By Löwdin's projections, Ga's p orbital along the axis of Vzz holds 0.80 electrons, and the two across it 0.81 each on average. These counts move charge from anions to cations, so they compare only between sites with like neighbours, and to about 0.03 electron. In our tests an imbalance of under 0.2 electron followed the gradient poorly.", "At La1, La2, Mg and Zn, a coarser mesh of k-points may change the gradient by up to a quarter, or by 0.04 × 10²¹ V/m² where it is small."]}, "run_times": {"this_property": ["r²SCAN single point with electric field gradients (8 atoms, 2,048 k-points): 21 s on 16 vCPUs (AMD EPYC).", "r²SCAN single point with electric field gradients (8 atoms, 864 k-points): 30 s on 4 vCPUs (AMD EPYC).", "r²SCAN single point (8 atoms, 500 k-points): 27 s on 4 vCPUs (AMD EPYC).", "Together these used 9.4 vCPU-minutes."]}}